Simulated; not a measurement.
{"property": "binding energies and charge levels of a defect pair", "host": "quartz-type GeO₂", "formula": "GeO2", "space_group": "P3_121", "defect": "F on a site of O next to an interstitial H", "symbol": "F_O–H_i", "method": "The defects' values and the gaps are calculated by DFT, and not measured. The main ones are the hybrid HSE06's, with PBE0's and r²SCAN's beside them where those were obtained. The program is the DFT code, a plane-wave PAW code, at 420 eV, with one mean-value k-point in each supercell. In every functional the cell is held at r²SCAN's lattice, and the host's sites and the distances between them are r²SCAN's. At each charge r²SCAN relaxed many starts in the small cell (sites, bonds made or broken, spins and random moves), and the best of those in the main cell. HSE06 then relaxed the best few at the charges that might be stable, with further starts where a carrier might settle on one atom. PBE0, whose gap is wider, relaxed HSE06's lowest states again. Charged cells have Kumagai and Oba's correction (Phys. Rev. B 89, 195205), by our own code, with the static permittivity. Band edges are the perfect crystal's in the same functional, a hybrid's from a coarse mesh plus r²SCAN's change to a fine one, and they aren't shifted to the measured gap. A hybrid's band edges have the atoms where its own relaxed perfect supercell has them. As a check of the size, r²SCAN's lowest structures were relaxed again in the large cell. There is no spin–orbit coupling, dispersion term or vibrational energy. Each run's spin is collinear and fixed. Open shells with no net spin were tried only on dangling bonds in a covalent crystal, or where some moments had turned over by themselves. Holes on separate anions were mostly tried only with parallel spins, so their net spin is undecided.", "known_error": "Against 60 measured levels of pairs, most of them in Si and none a deep one in an oxide, this method's HSE06 missed by 0.09 eV on average and by at most 0.42, so close levels or spins may be in the wrong order, and 14 of the 60 came out metastable or at or beyond a band's edge. Against 18 measured binding energies HSE06 missed by 0.21 eV on average and by at most 0.74, nearly always binding too strongly. Other functionals' values weren't checked against measurements. Levels in wide-gap oxides and nitrides are probably less sure, since they move with the share of exact exchange. The large cell moved about 95% of r²SCAN's levels and bindings by 0.09 eV or less, though it tends to move a layered host's further. Searching 61 defects again, with three times the random moves, found a lower state in HSE06 for 5 of them, by 0.2 to 0.5 eV, and at 7 of 183 stable charges.", "definitions": "The two parts are nearest neighbours of their kinds of site, and an interstitial lies beside its partner or on an atom beside it. A binding energy is the separate parts' energy less the pair's, so it's positive where they attract. At a fixed charge the parts share it in the cheapest way that their counted states allow, which may leave a hole (h⁺) or an electron (e⁻) to the crystal. At a given Fermi level each has its own stable charge, and electrons come and go at that level. A neutral defect is the lowest of its neutral state and its charged ones with their carriers given to the crystal, at the band's edge or self-trapped. Each charge has the lowest sites, shape and spin that were found for it, so a level may join states on unlike sites. Levels are thermodynamic. Stable charges, structures and unlabelled values are HSE06's. A level at or just beyond an edge is of a localised state, and may lie inside the real gap, above all where HSE06's is too narrow. Another functional's values are for the same charges, from its own valence band, and may lie outside its own gap. They're left out where no such state was obtained in it, or its lowest isn't counted. A state isn't counted if a carrier has over 30% of its weight spread on the far half of the atoms, so shallow, hydrogen-like levels are missing, and such a donor or acceptor shows as charged across the gap. Nor is one in which the host breaks down at an extreme charge, by joining its anions with more holes than the parts bring or by further atoms leaving their sites, though most that have a milder charge's shape do count, as do most pairs with v_O at +2. Such states weren't searched in full. A state's energy is its cell's less the perfect cell's, with its electrons exchanged at the valence band's top and no reservoir for its atoms. Its nearest atoms are in Å from its middle. An atom's moment is the spin in its share of the cell, which can be a neighbour's dangling bond's. A small v is a vacancy.", "notes_with_values_in_HSE06_unless_they_name_another_method": ["Some of these results are doubtful; see the notes after them."], "band_gap_eV": {"HSE06": 5.55, "PBE0": 6.29, "r2SCAN": 4.22}, "binding_energies": {"at_fixed_charge": [{"reaction": "F_O(+1) + H_i(+1) → F_O–H_i(+2)", "binding_eV": {"HSE06": -0.39, "PBE0": -0.39, "r2SCAN": -0.4, "r2SCAN_in_the_large_cell": -0.4}}, {"reaction": "F_O(-1) + H_i(+1) → F_O–H_i(0)", "binding_eV": {"HSE06": 1.21, "PBE0": 1.21, "r2SCAN": 1.17, "r2SCAN_in_the_large_cell": 1.18}}], "by_fermi_level_in_HSE06": [{"fermi_level": "the host's own trapped hole's", "reaction": "F_O(+1) + H_i(+1) → F_O–H_i(+2)", "binding_eV": {"HSE06": -0.39}}, {"fermi_level": "mid-gap", "reaction": "F_O(+1) + H_i(+1) → F_O–H_i(+2)", "binding_eV": {"HSE06": -0.39}}, {"fermi_level": "the conduction band's bottom", "reaction": "F_O(-1) + H_i(-1) → F_O–H_i(0) + 2 e⁻", "binding_eV": {"HSE06": -0.27}}], "between_neutral_defects_in_HSE06": {"binding_eV": {"HSE06": 2.57}, "with_their_carriers_in_the_crystal": []}}, "stable_charges_in_HSE06": [2, 0], "charge_transition_levels": [{"transition": "(+2/0)", "above_valence_band_eV": {"HSE06": 3.46, "PBE0": 3.85, "r2SCAN": 2.51, "r2SCAN_in_the_large_cell": 2.5}, "below_conduction_band_in_HSE06_eV": 2.09}], "levels_of_metastable_charges_between": [{"transition": "(+2/+1)", "above_valence_band_eV": {"HSE06": 3.87, "r2SCAN": 2.87}, "below_conduction_band_in_HSE06_eV": 1.68}, {"transition": "(+1/0)", "above_valence_band_eV": {"HSE06": 3.05, "r2SCAN": 2.15}, "below_conduction_band_in_HSE06_eV": 2.5}], "levels_at_or_just_beyond_an_edge_in_HSE06": [{"transition": "(0/-2)", "above_valence_band_eV": {"HSE06": 5.64, "PBE0": 6.03, "r2SCAN": 4.63, "r2SCAN_in_the_large_cell": 4.63}, "below_conduction_band_in_HSE06_eV": -0.09, "below_conduction_band_in_PBE0_eV": 0.26}], "parts_alone": {"F_O": {"stable_charges_in_HSE06": [1, -1], "charge_transition_levels": [{"transition": "(+1/-1)", "above_valence_band_eV": {"HSE06": 4.26, "PBE0": 4.66, "r2SCAN": 3.3, "r2SCAN_in_the_large_cell": 3.29}, "below_conduction_band_in_HSE06_eV": 1.29}], "levels_of_metastable_charges_between": [{"transition": "(+1/0)", "above_valence_band_eV": {"HSE06": 4.71, "PBE0": 5.11, "r2SCAN": 3.69, "r2SCAN_in_the_large_cell": 3.67}, "below_conduction_band_in_HSE06_eV": 0.84}, {"transition": "(0/-1)", "above_valence_band_eV": {"HSE06": 3.82, "PBE0": 4.21, "r2SCAN": 2.91, "r2SCAN_in_the_large_cell": 2.91}, "below_conduction_band_in_HSE06_eV": 1.73}]}, "H_i": {"stable_charges_in_HSE06": [1, -1], "charge_transition_levels": [{"transition": "(+1/-1)", "above_valence_band_eV": {"HSE06": 4.81, "PBE0": 5.2, "r2SCAN": 3.84, "r2SCAN_in_the_large_cell": 3.84}, "below_conduction_band_in_HSE06_eV": 0.74}], "levels_of_metastable_charges_between": [{"transition": "(+1/0)", "above_valence_band_eV": {"HSE06": 5.18, "PBE0": 5.57, "r2SCAN": 4.15, "r2SCAN_in_the_large_cell": 4.14}, "below_conduction_band_in_HSE06_eV": 0.37}, {"transition": "(0/-1)", "above_valence_band_eV": {"HSE06": 4.44, "PBE0": 4.83, "r2SCAN": 3.52, "r2SCAN_in_the_large_cell": 3.53}, "below_conduction_band_in_HSE06_eV": 1.11}]}}, "states": [{"method": "HSE06", "charge": 2, "stable_for_fermi_levels_eV": [0.0, 3.46], "net_spin_μB": 0, "structure": "One Ge lies between the sites, with 4 O at 1.71 to 1.93 Å. One H lies between the sites, with 1 O at 0.97 Å. One F lies 0.42 Å from a 2-fold site of O, with 1 Ge at 1.73 Å and 1 H at 2.07 Å. A 4-fold site of Ge is empty, 1.31 Å from the Ge, 2.56 Å from the H and 1.83 Å from the F.", "energy_eV": {"HSE06": -262.796}, "of_which_Kumagai_Oba_correction_eV": 1.002, "nearest_atoms": ["Ge 0.96 0.07 -1.55", "H -0.22 -1.22 1.29", "F -0.84 0.72 0.91", "O -0.52 -1.98 1.81", "O 1.85 -0.01 -0.10", "O 0.18 1.49 -2.11", "O -0.21 -1.19 -1.44", "Ge -2.52 0.79 1.30", "O 2.34 -0.20 -2.88", "Ge 0.14 -3.63 1.23"], "next_state_found": {"method": "HSE06", "higher_by_eV": {"HSE06": 0.03}, "net_spin_μB": 0, "structure": "One Ge lies between the sites, with 4 O at 1.70 to 1.94 Å. One F lies 0.38 Å from a 2-fold site of O, with 1 Ge at 1.74 Å and 1 H at 2.02 Å. One H lies between the sites, with 1 O at 0.98 Å. A 4-fold site of Ge is empty, 1.30 Å from the Ge, 1.97 Å from the F and 3.17 Å from the H."}}, {"method": "HSE06", "charge": 1, "stable_for_fermi_levels_eV": null, "net_spin_μB": 1, "structure": "One Ge lies between the sites, with 3 O at 1.75 to 1.95 Å. One H lies between the sites, with 1 O at 0.99 Å. One F lies on a 2-fold site of O, with 1 Ge at 1.71 Å. A 4-fold site of Ge is empty, 1.17 Å from the Ge, 2.04 Å from the H and 1.91 Å from the F. Its largest moments, in μB, are 0.47 on Ge, 0.12 on O, 0.11 on O and 0.11 on O.", "energy_eV": {"HSE06": -258.927}, "of_which_Kumagai_Oba_correction_eV": 0.259}, {"method": "HSE06", "charge": 0, "stable_for_fermi_levels_eV": [3.46, 5.55], "net_spin_μB": 0, "structure": "One F lies between the sites, with 1 Ge at 1.73 Å and 1 H at 2.06 Å. One H lies between the sites, with 1 Ge at 1.49 Å. A 2-fold site of O is empty, 1.11 Å from the F and 0.95 Å from the H. Those two atoms are 2.06 Å apart.", "energy_eV": {"HSE06": -255.875}, "of_which_Kumagai_Oba_correction_eV": 0, "nearest_atoms": ["F 0.29 0.72 -0.72", "H -0.26 -0.69 0.68", "Ge -1.74 -0.50 0.74", "Ge 1.05 -0.53 -1.65"], "next_state_found": {"method": "HSE06", "higher_by_eV": {"HSE06": 0.03}, "net_spin_μB": 0, "structure": "One F lies between the sites, with 1 Ge at 1.85 Å and 1 O at 2.34 Å. One H lies between the sites, with 1 O at 0.98 Å. A 2-fold site of O is empty, 1.63 Å from the F and 4.66 Å from the H. Those two atoms are 3.29 Å apart. Of the host's other atoms, these have drawn together: Ge–Ge from 3.16 to 2.48 Å."}}, {"method": "HSE06", "charge": -1, "stable_for_fermi_levels_eV": null, "net_spin_μB": 1, "structure": "One F lies between the sites, with 1 Ge at 1.81 Å and 1 O at 2.32 Å. One H lies between the sites, with 1 O at 0.98 Å. A 2-fold site of O is empty, 1.85 Å from the F and 4.70 Å from the H. Those two atoms are 3.26 Å apart. Its largest moments, in μB, are 0.30 on Ge and 0.25 on Ge.", "energy_eV": {"HSE06": -249.924}, "of_which_Kumagai_Oba_correction_eV": 0.194}, {"method": "HSE06", "charge": -2, "stable_for_fermi_levels_eV": null, "net_spin_μB": 0, "structure": "One O lies between the sites, with 2 Ge at 1.71 to 1.87 Å. One O lies between the sites, with 2 Ge at 1.74 to 1.78 Å and 1 H at 1.96 Å. One H lies on a 2-fold site of O, with 1 Ge at 1.50 Å. One F lies between the sites, with 2 Ge at 1.91 to 2.29 Å. A 2-fold site of O is empty, 4.05 Å from the O, 2.09 Å from the O and 3.29 Å from the H. A 2-fold site of O is empty, 1.35 Å from the O, 1.29 Å from the O and 2.98 Å from the H. Of the host's other atoms, these have drawn together: Ge–Ge from 3.16 to 2.44 Å.", "energy_eV": {"HSE06": -244.594}, "of_which_Kumagai_Oba_correction_eV": 0.904}], "search": {"charges_tried": [-4, -3, -2, -1, 0, 1, 2], "r2SCAN_relaxations_in_the_small_cell": 572, "r2SCAN_relaxations_in_the_main_cell": 59, "HSE06_relaxations": 24}, "host_crystal": {"lattice": "relaxed in r²SCAN", "primitive_cell_Å": ["4.9865 0.0000 0.0000", "-2.4932 4.3184 0.0000", "0.0000 0.0000 5.6772"], "atoms_Å": ["Ge 2.2495 0.0000 1.8924", "Ge -1.1247 1.9481 3.7848", "Ge 1.3685 2.3703 0.0000", "O -1.2737 3.0090 2.4028", "O 0.5242 1.7109 4.2952", "O 0.7495 3.9169 0.5104", "O 3.2427 0.4015 3.2744", "O 1.2196 1.3094 1.3820", "O 3.0174 2.6075 5.1668"], "static_permittivity_in_r2SCAN_xx_yy_zz": [5.9, 5.9, 6.0], "supercells": {"small": {"atoms": 72, "nearest_image_Å": 10.3}, "main": {"atoms": 126, "nearest_image_Å": 12.4, "matrix": [[0, 1, -2], [2, -1, 0], [-3, -2, 0]], "k_point": [0.23, 0.353, -0.208]}, "large": {"atoms": 270, "nearest_image_Å": 16}}}, "notes_on_the_results": {"notes_with_values_in_HSE06_unless_they_name_another_method": ["F_O–H_i(-2) has the H on a site of O and the F between the sites, so its binding includes that exchange.", "F_O–H_i(-2) has more of the host's atoms off their sites than at +2, so its further carriers may be held by the rearranged host as much as by the defect.", "H_i(-1) has more of the host's atoms off their sites than at +1, so its further carriers may be held by the rearranged host as much as by the defect.", "In HSE06 the host traps a hole by itself, 0.04 eV from the band's edge, so a further one that a defect holds no more than 0.05 eV deeper isn't counted."]}, "run_times": ["search of many r²SCAN relaxations, four at a time, in the small cell, 11 runs (72 to 73 atoms): 873 to 2,285 s each on 16 vCPUs (AMD EPYC).", "r²SCAN relaxation, in the main cell, 60 runs: 32 to 477 s each on 8 vCPUs (AMD EPYC, Intel Xeon).", "HSE06 band edges, in the primitive cell (9 atoms): 16 s on 32 vCPUs (AMD EPYC).", "r²SCAN band edges, in the primitive cell, 2 runs (9 atoms): 5 to 15 s each on 32 vCPUs (AMD EPYC).", "HSE06 relaxation, in the main cell, 25 runs: 5 to 15 s each on one H100.", "HSE06 relaxation, in the main cell, which ended unfinished: 22 s on one H100.", "r²SCAN relaxation, in the large cell, 4 runs: 4 to 7 s each on one H100.", "PBE0 relaxation, in the main cell, 4 runs: 5 to 6 s each on one H100.", "PBE0 band edges, in the primitive cell (9 atoms): 15 s on 32 vCPUs (AMD EPYC).", "HSE06 band edges, in the primitive cell (9 atoms): 63 s on 16 vCPUs (Intel Xeon).", "PBE0 band edges, in the primitive cell (9 atoms): 44 s on 16 vCPUs (Intel Xeon)."]}